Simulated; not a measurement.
{"formula": "CuCoRhS4", "space_group": "P4_122", "property": "magnetic ground state among collinear orders", "method": {"name": "r²SCAN", "program": "dft", "known_error": "On metals of V to Ni other than oxides and halides in our tests, it told rightly whether a magnet has a net moment or is an antiferromagnet in 82 of 96, made strong magnets' net moments 14% too large on average, and gave moments to 13 of 22 that have no magnetic order. Its competing phases and elements may have used any of our builds. Put on one zero, their energies agreed within 0.13 meV per atom in nine of ten, but about one magnetic run in fifty ended in another state."}, "structure": {"cell": {"a": 6.802, "c": 9.626}, "sites": [["Cu", "4c", 0.2527, 0.2527, 0.375], ["Co", "4a", 0, 0.2381, 0], ["Rh", "4b", 0.5, 0.2381, 0], ["S", "8d", 0.0131, 0.2409, 0.7651], ["S", "8d", 0.2412, 0.4718, 0.9936]], "relaxed_in": "r²SCAN", "starting_structure": "a calculated one from the Open Quantum Materials Database"}, "values": {"magnetic_order": "none", "kind_of_order_is_decided_in_this_method": true, "net_moment_μB_per_formula_unit": 0.0}, "ground_state": {"method": "r²SCAN", "program": "dft", "energy_above_hull_meV_per_atom": 4}, "notes_on_the_results": {"notes": ["No lower state came from starting with parallel or opposed spins.", "The ground state's Fermi level lies about 0.3 eV below a gap of about 0.8 eV, with 4 holes between them for every 28 atoms."]}}